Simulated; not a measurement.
{"formula": "Si", "space_group": "Pm-3n", "property": "large polarons", "method": {"name": "r²SCAN, by Fröhlich's model and Feynman's solution of it, from the band masses, the Born charges and the vibrations at Γ", "program": "dft", "known_error": "In our tests on six simple semiconductors and halides, the electrons' coupling lay within 20% of the value that follows from measurements in five (listed by Devreese, arXiv:cond-mat/0004497) and was half of it in CuCl (whose measured phonon we took from memory), and holes, edges of d or f bands and compounds of Pb, Bi or Po weren't tested."}, "notes": ["Masses are in electron masses, at the polar phonons' energy from each band edge, and α is the Fröhlich coupling. The model leaves out short-range forces, which can trap a carrier whatever its α.", "Here k is in the reciprocal vectors of the cell that is given.", "The remaining notes are on the crystal's structure and ground state.", "The gap in r²SCAN is typically 20 to 30% too narrow, by our tests."], "caution": "Some of these results are doubtful; see the notes after them.", "structure": {"cell": {"a": 10.188}, "sites": [["Si", "6c", 0.25, 0, 0.5], ["Si", "16i", 0.1837, 0.1837, 0.1837], ["Si", "24k", 0, 0.3079, 0.1172]], "relaxed_in": "r²SCAN", "starting_structure": "a calculated one from the Alexandria database"}, "values": {"electron_frohlich_coupling": 0.003, "electron_polaron_binding_meV": 0.1, "electron_polaron_mass_m_e": 0.82, "hole_frohlich_coupling": 0.002, "hole_polaron_binding_meV": 0.09, "hole_polaron_mass_m_e": 0.73, "mean_longitudinal_polar_phonon_meV": 37}, "ground_state": {"method": "r²SCAN", "program": "dft", "energy_above_hull_meV_per_atom": 93, "magnetic_order": "none"}, "notes_on_the_results": {"notes": ["ε∞ is 9.54 and ε₀ is 9.56, and 1/ε∞ − 1/ε₀, as a mean over directions, is 0.000162. The longitudinal polar modes that screen most lie between 22 and 52 meV.", "Electrons, at a point near k = (0.36, 0, 0): the conductivity mass is 0.82, and α uses ⟨√m⟩² = 0.74. Summed over the polar modes, α is 0.00, and with a mean phonon of 37 meV the length √(ħ/2mω) is 11.8 Å. The polaron is bound by 0.10 meV, and its mass is 0.82.", "Holes, at a point near k = (0.26, 0, 0): the conductivity mass is 0.73, and α uses ⟨√m⟩² = 0.61. Summed over the polar modes, α is 0.00, and with a mean phonon of 37 meV the length √(ħ/2mω) is 13.1 Å. The polaron is bound by 0.090 meV, and its mass is 0.73.", "Each band within 0.12 eV of an edge is calculated out to 0.4 Å⁻¹ from it, and interpolated smoothly between the calculated directions. The conductivity mass is from the carriers' mean squared speed in those bands, by Boltzmann's weights. Their kT is set to two fifths of the phonons' energy, so that a parabolic band's current would be carried at that energy.", "For the coupling and the range of masses, a band is taken as a parabola in each direction, which understates α and the polaron's mass where it flattens further out. Where it doesn't reach the phonons' energy, the parabola is fitted where it comes nearest to that, and is rough. In the coupling, a split-off band counts by its Boltzmann factor at 300 K, or is left out if it's over 0.04 eV away and flat in some direction. A polaron's mass is the conductivity mass times the factor that Feynman's whole solution gives for the ellipsoid that best fits its band.", "With so narrow a calculated gap, ε∞ and a light band's mass can be far off, and the polarons' values with them.", "The remaining notes are on the crystal's structure and ground state.", "Another structure of this formula, a measured one (COD 4104917) in space group Fd-3m, lies 93 meV per atom below the crystal."]}, "run_times": {"this_property": ["r²SCAN DFPT Γ-point phonons, permittivity and Born charges with their ground state (46 atoms, 3×3×3 k-mesh, further k-points of its own for the field's response): 1.9 min on 16 vCPUs (Intel Xeon).", "r²SCAN single point with band energies, 4 runs (46 atoms, 3×3×3 k-mesh): from 4 s (bands at 1 k-point) to 60 s (bands at 50 k-points) on 16 vCPUs (Intel Xeon), summing to 1.9 min.", "Together these used 60 vCPU-minutes."]}}